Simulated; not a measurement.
{"formula": "BaAl2(P2O7)2", "space_group": "P-1", "property": "Seebeck coefficient against doping and temperature", "of": {"carriers": "holes"}, "method": {"name": "Boltzmann equation at a constant relaxation time, on HSE06's bands with spin–orbit coupling, as our own script fitted them to its levels and r²SCAN's", "program": "The DFT code and BoltzTraP2 26.3.1", "known_error": "In our only tests with gaps over 1 eV in r²SCAN, on three oxides and TiCoSb, whose gaps reach 2.2 eV, it fell short of all 14 measured coefficients, typically by a third."}, "notes": ["BoltzTraP2 interpolated the bands from 318 k-points that symmetry leaves distinct, and misses further points near the edges by about 1 meV.", "Each mass is that of one parabolic band with as many holes and the same conductivity or Seebeck coefficient.", "The values without an axis are for grains of all orientations side by side. In so low a symmetry the axes are the conductivity's principal ones, which are found anew at each doping and temperature.", "While one sign of carrier conducts, the coefficient depends on how the relaxation time changes with energy, and not on its length. The second set of values has scattering in proportion to the density of states, which in doped crystals missed measurements by more, nearly always falling short, and sometimes had the wrong sign.", "Doping only moves the Fermi level in the static crystal's bands, which is crude at 10²¹ per cm³. Phonon drag and polarons are left out, and whether the crystal can be so doped or so heated isn't calculated.", "The remaining notes are on the crystal's structure and ground state.", "The gap in r²SCAN is typically 20 to 30% too narrow, by our tests."], "caution": "Some of these results are doubtful; see the notes after them.", "structure": {"cell": {"a": 6.041, "b": 6.088, "c": 7.778, "alpha": 96.59, "beta": 102.3, "gamma": 104.67}, "sites": [["Ba", "1a", 0, 0, 0], ["Al", "2i", 0.3775, 0.6907, 0.2293], ["P", "2i", 0.1808, 0.4648, 0.8073], ["P", "2i", 0.4881, 0.2444, 0.3372], ["O", "2i", 0.0747, 0.6762, 0.2627], ["O", "2i", 0.2259, 0.6382, 0.9772], ["O", "2i", 0.2464, 0.6144, 0.6593], ["O", "2i", 0.3238, 0.3692, 0.2371], ["O", "2i", 0.3328, 0.3001, 0.8288], ["O", "2i", 0.4293, 0.0077, 0.2225], ["O", "2i", 0.4789, 0.2409, 0.5271]], "relaxed_in": "r²SCAN", "starting_structure": "a guess, made by putting other elements into another crystal's structure, and relaxing or resizing it with learned potentials"}, "values": {"net_doping_per_cm3": [1e+18, 1e+19, 1e+20, 1e+21], "seebeck_coefficient_microvolt_per_K": {"300 K": [724, 526, 328, 135], "600 K": [781, 582, 384, 186], "900 K": [809, 611, 412, 213]}, "seebeck_coefficient_with_scattering_by_density_of_states_microvolt_per_K": {"300 K": [686, 488, 292, 109], "600 K": [764, 565, 368, 175], "900 K": [804, 606, 408, 212]}, "seebeck_coefficient_by_axis_microvolt_per_K": {"best conducting": {"300 K": [726, 527, 330, 139], "600 K": [782, 583, 385, 186], "900 K": [807, 609, 410, 210]}, "second": {"300 K": [707, 509, 310, 111], "600 K": [756, 558, 359, 159], "900 K": [785, 586, 388, 188]}, "third": {"300 K": [768, 570, 371, 170], "600 K": [823, 624, 426, 227], "900 K": [852, 653, 455, 254]}}, "conductivity_over_relaxation_time_1e18_per_ohm_m_s": {"300 K": [0.0062, 0.062, 0.61, 5.4], "600 K": [0.0045, 0.044, 0.44, 4.0], "900 K": [0.0035, 0.035, 0.34, 3.2]}, "conductivity_over_relaxation_time_by_axis_1e18_per_ohm_m_s": {"best conducting": {"300 K": [0.011, 0.11, 1.1, 9.7], "600 K": [0.0081, 0.081, 0.8, 7.4], "900 K": [0.0063, 0.063, 0.62, 5.8]}, "second": {"300 K": [0.0058, 0.058, 0.57, 4.6], "600 K": [0.0035, 0.035, 0.34, 2.9], "900 K": [0.0024, 0.024, 0.24, 2.1]}, "third": {"300 K": [0.0018, 0.018, 0.18, 1.9], "600 K": [0.0018, 0.018, 0.18, 1.8], "900 K": [0.0017, 0.017, 0.17, 1.7]}}, "fermi_level_below_the_valence_band_top_eV": {"300 K": [-0.16, -0.1, -0.04, 0.03], "600 K": [-0.38, -0.26, -0.14, -0.01], "900 K": [-0.6, -0.43, -0.25, -0.06]}, "conductivity_mass_in_electron_masses": {"300 K": [4.5, 4.5, 4.6, 5.2], "600 K": [6.3, 6.3, 6.4, 7.0], "900 K": [8.2, 8.2, 8.2, 8.8]}, "seebeck_mass_in_electron_masses": {"300 K": [6.0, 6.0, 5.9, 5.3], "600 K": [4.6, 4.6, 4.6, 4.2], "900 K": [3.8, 3.8, 3.8, 3.6]}, "highest_power_factor_over_relaxation_time_1e10_W_per_m_K2_s": {"300 K": 11, "600 K": 14, "900 K": 14}, "doping_at_that_power_factor_per_cm3": {"300 K": 6e+20, "600 K": 9e+20, "900 K": 1e+21}, "seebeck_coefficient_at_that_power_factor_microvolt_per_K": {"300 K": 182, "600 K": 192, "900 K": 213}, "gap_of_these_bands_eV": 7.48}, "ground_state": {"method": "r²SCAN", "program": "dft", "energy_above_hull_meV_per_atom": 0, "magnetic_order": "none"}, "notes_on_the_results": {"notes": ["The bands are r²SCAN's, corrected by a fit to HSE06's own levels at 40 k-points. Near the edges the fit misses a point that is left out of it by about 2 meV, on average.", "The bands have a gap of 7.48 eV, against a gap of 6.34 eV in r²SCAN with spin–orbit coupling.", "Within 0.3 eV of their top, the valence bands have maxima at the zone-boundary point k = (0, 0.5, −0.5) (one valley), at the zone-boundary point k = (0, 0, 0.5) (one valley, 0.10 eV lower) and at the zone-boundary point k = (0.5, 0, −0.5) (one valley, 0.20 eV lower). Here k is in the reciprocal axes of the conventional cell. Valleys with a barrier of under 15 meV between them count as one.", "The highest power factor is sought among the dopings of 10¹⁷ to 10²¹ per cm³ that give the coefficient the carriers' own sign, and leave the Fermi level within 0.5 eV of the gap. At 900 K it is still rising at one of those limits."]}, "run_times": {"this_property": ["r²SCAN+SOC single point with band energies, 6 runs (21 atoms, 45 k-points): from 16 s (bands at 10 k-points) to 48 s (bands at 111 k-points) on 16 vCPUs, summing to 3.6 min.", "Gaussian-process model of a hybrid's correction to the bands, 3 runs: 2 s each on 4 vCPUs (AMD EPYC), summing to 6 s.", "HSE06+SOC single point with band energies, 2 runs (21 atoms, 18 k-points, light settings): 94 s (bands at 12 k-points) and 2.1 min (bands at 18 k-points) on 16 vCPUs (AMD EPYC).", "BoltzTraP2, band interpolation and Boltzmann transport (21 atoms, 11 bands, 318 irreducible k-points): 6 s on 4 vCPUs (AMD EPYC).", "BoltzTraP2, band interpolation and search for valleys (21 atoms, 11 bands, 318 irreducible k-points): 3 s on 4 vCPUs (AMD EPYC).", "Together these used 2.0 vCPU-hours."]}}